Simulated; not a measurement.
{"formula": "SrMg9Pd2", "space_group": "I4_1/amd", "property": "relaxed structure and formation energy", "method": {"name": "r²SCAN", "program": "dft", "known_error": "On alloys and other crystals with few anions or none in our tests, it missed measured formation enthalpies by 0.05 eV per atom and volumes by 1.5% on average. Its competing phases and elements may have used any of our builds. Put on one zero, their energies agreed within 0.13 meV per atom in nine of ten, but about one magnetic run in fifty ended in another state."}, "notes": ["A learned potential took the relaxation's first steps, and DFT finished it. No distortion of lower symmetry was looked for, except any that an order of spins or orbitals brings, so the crystal may be unstable against one.", "The hull is built from a list of measured and predicted phases of these elements, in the same method. Most of those were relaxed by a learned potential and then loosely by DFT, which in a few left the potential's cell as it was.", "In our tests the cohesive energies of 22 transition metals missed by 0.4 eV per atom on average, and a compound carries its elements' errors in proportion.", "The states at the Fermi level are averaged over about 0.1 eV.", "A label such as Mg1 counts that element's sites, in the structure's order.", "The formation energy is relative to fcc Sr (ferromagnetic in r²SCAN, unlike the real metal; the moments lower that metal by about 8 meV per Sr atom), hcp Mg and fcc Pd (ferromagnetic in r²SCAN, unlike the real metal; the moments lower that metal by about 10 meV per Pd atom).", "Our list of phases has no other structure of this formula, so none was compared."], "values": {"formation_energy_eV_per_atom": -0.288, "energy_above_hull_meV_per_atom": 25, "cohesive_energy_eV_per_atom": 2.4, "band_gap_eV": 0.0, "states_at_fermi_level_per_eV_per_atom": 0.57, "unenhanced_sommerfeld_coefficient_mJ_per_K2_per_mol_of_atoms": 1.34, "density_g_per_cm3": 3.22, "volume_Å3_per_atom": 22.3, "magnetic_order": "none", "dimensions_of_bonding": 3, "is_polar": false, "nearest_neighbours_Å": {"Mg–Pd": 2.81, "Mg–Mg": 2.91, "Sr–Mg": 3.7}, "neighbours": {"Sr": "18 Mg (8 at 3.70, 2 at 3.85 and 8 at 3.88 Å) and 4 Pd at 4.13 Å", "Mg1": "8 Mg at 3.09 Å, 4 Pd at 3.10 Å and 2 Sr at 3.85 Å", "Mg2": "2 Pd at 2.81 and 2.83 Å, 8 Mg at 2.91 to 3.23 Å and 2 Sr at 3.70 and 3.88 Å", "Pd": "10 Mg (4 at 2.81, 4 at 2.83 and 2 at 3.10 Å) and 2 Sr at 4.13 Å"}, "lowest_mixture_of_other_formulas": [{"formula": "Mg26Pd7", "space_group": "Fm-3", "share_of_atoms": 0.647, "formation_energy_eV_per_atom": -0.366, "structure_is_by_analogy": true}, {"formula": "SrMg2", "space_group": "P6_3/mmc", "share_of_atoms": 0.25, "formation_energy_eV_per_atom": -0.111, "structure_is_from": "the Materials Project"}, {"formula": "Mg5Pd2", "space_group": "P6_3/mmc", "share_of_atoms": 0.103, "formation_energy_eV_per_atom": -0.468, "structure_is_from": "the Materials Project"}], "energy_above_that_mixture_meV_per_atom": 25}, "structure": {"origin_choice": 2, "cell": {"a": 11.796, "c": 7.693}, "sites": [["Sr", "4a", 0, 0.75, 0.125], ["Mg", "4b", 0, 0.25, 0.375], ["Mg", "32i", 0.1235, 0.0514, 0.1948], ["Pd", "8d", 0, 0, 0.5]], "relaxed_in": "r²SCAN", "before_relaxation": {"source": "a calculated one from the Alexandria database", "space_group": "I4_1/amd", "origin_choice": 2, "cell": {"a": 11.816, "c": 7.758}, "sites": [["Sr", "4a", 0, 0.75, 0.125], ["Mg", "4b", 0, 0.25, 0.375], ["Mg", "32i", 0.1232, 0.0515, 0.1936], ["Pd", "8d", 0, 0, 0.5]]}}, "notes_on_the_results": {"notes": ["The relaxed crystal is itself among the listed phases, one from Alexandria.", "No moments survive from a start with parallel spins."]}, "run_times": {"relaxation_and_ground_state": ["The learned potential PET-MAD, first guess at the structure, which DFT may not use (24 atoms): 14 s on 4 vCPUs (AMD EPYC).", "r²SCAN single point, 2 runs (24 atoms): 29 s (81 k-points, light settings) and 36 s (3×3×3 k-mesh, spin-polarised) on 4 vCPUs (Intel Xeon).", "r²SCAN single point, 2 runs (24 atoms): 13 s (180 k-points) and 13 s (81 k-points, spin-polarised, light settings) on 16 vCPUs (AMD EPYC).", "r²SCAN relaxation (24 atoms, 96 k-points, 4 steps): 16 s on 16 vCPUs (AMD EPYC).", "r²SCAN single point with band energies (24 atoms, 96 k-points, bands at 51 k-points): 15 s on 16 vCPUs (AMD EPYC).", "Together these used 20 vCPU-minutes."]}}